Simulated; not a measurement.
{"formula": "Sr2ZnBiP", "space_group": "P2_1/m", "property": "point defect", "of": {"defect": "P vacancy"}, "method": {"name": "DD-RSH-CAM supercell at one k-point, with the atoms held where r²SCAN+rVV10 left them after a search in PBEsol, and corrected for its size", "program": "VASP 6.6.1, with our DFT code for the band gap and the permittivities, and pydefect 0.10.1 for the correction", "known_error": "Seven anion vacancies' levels were 0.2 eV from measured ones on average."}, "notes": ["Charges from +3 to +1 were calculated, in a supercell of 50 atoms whose images lie 11.2 Å apart. There, at one mean-value k-point, away from Γ, VASP relaxed five defect structures with PBEsol, and then, with r²SCAN+rVV10, the best at each charge that the defect held. A relaxation stops, often at its first step in the second functional, once it is predicted to gain under 4 meV more in the first or 8 meV in the second, and that gain is counted. One that runs out of steps may have up to 50 meV left. The size correction (after Kumagai and Oba) uses a static permittivity of 13 to 20 by axis.", "A shallow level's depth isn't the hybrid's own, since the model takes its mass and permittivity from the study in r²SCAN.", "The remaining notes are on the crystal's structure and ground state.", "Without spin–orbit coupling, the gap in r²SCAN+rVV10 of a compound of Pb, Bi or Po can be far wider than the real one, as it is in PbTe and Bi₂Te₃.", "With spin–orbit coupling a gap in r²SCAN+rVV10 is usually too narrow, so it needn't be nearer the real one than the gap without."], "caution": "Some of these results are doubtful; see the notes after them.", "values": {"host_band_gap_eV": 0.92, "stable_charges": [1, 0], "further_charges_may_be_stable": true, "transition_levels": [{"charges": "+1/0", "above_valence_band_eV": 0.92, "below_conduction_band_eV": 0.0, "kind": "shallow donor"}]}, "structure": {"cell": {"a": 7.585, "b": 4.484, "c": 9.378, "beta": 106.74}, "sites": [["Sr", "2e", 0.1946, 0.25, 0.3932], ["Sr", "2e", 0.2259, 0.25, 0.9733], ["Zn", "2e", 0.5191, 0.25, 0.74], ["Bi", "2e", 0.6938, 0.25, 0.3014], ["P", "2e", 0.8286, 0.25, 0.8235]], "relaxed_in": "r²SCAN+rVV10", "starting_structure": "a calculated one from the Alexandria database"}, "ground_state": {"method": "r²SCAN+rVV10", "program": "our DFT code", "energy_above_hull_meV_per_atom": 3, "magnetic_order": "none"}, "notes_on_the_results": {"notes": ["VASP then ran DD-RSH-CAM on one of the defect's structures and on the perfect cell, with the atoms held. Those are the states that were stable in r²SCAN or might become so, and the hybrid hasn't tested any other charge. The valence-band top is the perfect cell's highest level, moved by r²SCAN's step from its k-point to the true top, and the gap of 0.9 eV is DD-RSH-CAM's by our DFT code. These values leave out spin–orbit coupling, which narrows the ground state's gap by 0.14 eV. DD-RSH-CAM's share of exact exchange falls from 100% at short range to 10% at long range, which is the inverse of the crystal's electronic permittivity, and is half way between at 0.4 Å.", "As the Fermi level rises through the gap, the defect's charge goes from +1 to 0. (+1/0) is shallow: no supercell had that charge, and a hydrogen-like model with a calculated band mass of 0.18 free-electron masses binds it by under 0.01 eV. No negative state was found to be stable in the gap.", "Counting from the valence-band top, the study from r²SCAN+rVV10's energies, in HSE06's gap of 0.8 eV, has (+1/0) shallow, under 0.01 eV from the conduction-band bottom by a hydrogen-like model.", "At a charge of +1, its nearest Zn (at first 2.25 Å away) moves about 0.6 Å inwards.", "No run was made at a charge of 0, so a deeper state there isn't ruled out. No run was made at a negative charge, since the search stops where PBEsol shows no level of the defect's own for more electrons, so such a state isn't ruled out."]}, "run_times": {"this_property": ["Our DFT code, r²SCAN DFPT permittivity and Born charges with their ground state (10 atoms, 120 k-points, further k-points of its own for the field's response): 2.2 min on 16 vCPUs (AMD EPYC).", "Our DFT code, RPA@r²SCAN dielectric matrix at one q-point with its ground state (10 atoms, 2 k-points, 1,274 empty bands, 150 eV screening cutoff): 39 s on 16 vCPUs (Intel Xeon).", "Our DFT code, DD-RSH-CAM single point (10 atoms, 50 k-points): 1.8 min on 16 vCPUs (Intel Xeon).", "Our DFT code, DD-RSH-CAM's screened stand-in single point with band energies (10 atoms, 50 k-points, bands at 1 k-point): 3.1 min on 16 vCPUs (Intel Xeon).", "Our DFT code, r²SCAN single point, 2 runs (10 atoms): 10 s (36 k-points) and 22 s (120 k-points) on 4 vCPUs (AMD EPYC).", "Our DFT code, r²SCAN single point with band energies (10 atoms, 72 k-points, bands at 134 k-points): 13 s on 16 vCPUs (AMD EPYC).", "Our DFT code, r²SCAN single point with band energies, 2 runs (10 atoms, 72 k-points): 16 s (bands at 16 k-points) and 16 s (bands at 15 k-points) on 4 vCPUs (AMD EPYC).", "Our DFT code, HSE06 single point with band energies (10 atoms, 50 k-points, bands at 1 k-point): 1.7 min on 16 vCPUs (AMD EPYC).", "Our DFT code, r²SCAN single point with band energies (10 atoms, 72 k-points, bands at 4 k-points): 19 s on 4 vCPUs (Intel Xeon).", "Our DFT code, r²SCAN DFPT Γ-point phonons, permittivity and Born charges with their ground state (10 atoms, 120 k-points, further k-points of its own for the field's response): 1.9 min on 16 vCPUs (AMD EPYC).", "pydefect, finite-size charge corrections, 9 runs: 2 to 3 s each on 4 vCPUs, summing to 20 s.", "Its runs, timed or not, include those on the perfect crystal, and the semilocal search for the defect's structures."]}}